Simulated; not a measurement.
{"formula": "La2Hf2O7", "space_group": "Fd-3m", "property": "the electronic and static permittivities, Born charges and optical vibrations at Γ", "method": {"name": "a repeat of the dielectric response, starting from the crystal as relaxed in r²SCAN", "program": "VASP 6.6.1", "the_first_calculation_was_run_in": "r²SCAN", "as_run": ["The repeat took the electronic permittivity from our DFT code, so it doesn't test that."], "by_quantity": ["static permittivity: r²SCAN; with our DFT code's ε∞"], "the_first_calculation_in_general": "Perturbation theory gives the electronic permittivity and, except in most magnets, the Born charges. Where it can't take the ground state's functional, another stands in. Harmonic vibrations give the ions' part. Against measurements, r²SCAN's electronic permittivity was typically 5% off (HSE06's 2%), at worst 31% high or 66% low, and the top frequency 3%. Across 120 crystals, r²SCAN's static permittivity was typically 4% off below 20, and 21% above. Our DFT code gives the electrons' response and force constants. A repeat uses VASP. Our own scripts take slopes where runs give only forces or Berry phases, impose symmetry and sum rules, find the modes, and apply Gonze and Lee's formulas."}, "notes": ["The repeat took the electronic permittivity from our DFT code, so it doesn't test that."], "values": {"static_permittivity": "26.4 (with our DFT code's ε∞)", "lowest_optical_vibration_at_Γ_in_cm⁻¹": 48, "highest_vibration_at_Γ_without_the_longitudinal_shift_in_cm⁻¹": 763, "highest_vibration_at_Γ_with_the_longitudinal_shift_in_cm⁻¹": 763}, "structure": {"origin_choice": 2, "cell": {"a": 10.773}, "sites": [["La", "16c", 0, 0, 0], ["Hf", "16d", 0.5, 0.5, 0.5], ["O", "8a", 0.125, 0.125, 0.125], ["O", "48f", 0.42, 0.125, 0.125]], "relaxed_in": "r²SCAN", "starting_structure": "a calculated one from the Materials Project"}, "notes_on_the_results": {"notes": ["The electronic permittivity wasn't repeated. The second code's response to finite fields didn't converge.", "VASP calculated the Born charges from Berry phases, and the vibrations at Γ from displacements, in r²SCAN, for the crystal as our DFT code relaxed it.", "Born charges in e, as means over directions: La +4.08, Hf +5.37 (principal values +4.69, +5.71 and +5.71), O1 −2.79, O2 −2.68 (principal values −3.71, −2.41 and −1.93).", "Optical vibrations at Γ, without the longitudinal shift, run from 48 to 763 cm⁻¹, and number 63. The lowest one's kinetic energy is 98% La, and the highest one's 100% O. With our DFT code's electronic permittivity, the highest frequency with the field of a long polar wave is 763 cm⁻¹.", "With our DFT code's electronic part, whose mean is 4.30, VASP's charges and vibrations give a static permittivity of 26.4. The polar vibrations' mean frequency, weighted by what each adds and taken over inverse squares, is 161 cm⁻¹."]}, "run_times": {"this_calculation": ["VASP, r²SCAN finite-field permittivity and Born charges with their ground state, with its SCF unconverged (22 atoms, 3×3×3 k-mesh): 9.5 min on 16 vCPUs (AMD EPYC).", "VASP, r²SCAN forces in one displaced cell for Γ phonons, 10 runs (22 atoms, 3×3×3 k-mesh): 4.4 to 11 min each on 16 vCPUs (AMD EPYC), summing to 73 min.", "VASP, r²SCAN single point with Berry-phase polarisation, 7 runs (22 atoms, 3×3×3 k-mesh): 4.0 to 8.4 min each on 16 vCPUs (AMD EPYC), summing to 43 min.", "Together these used 34 vCPU-hours."]}}